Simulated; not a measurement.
{"formula": "Be2SnSiAs4", "space_group": "I-4", "property": "point defect", "of": {"defect": "P on Si's site"}, "method": {"name": "r²SCAN supercell at one k-point, searched from several starting structures in PBEsol, corrected for its size, and set against HSE06's band edges", "program": "VASP 6.6.1, with our DFT code for the band edges and the permittivity, and pydefect 0.10.1 for the correction"}, "notes": ["Charges from +1 to −1 were calculated, in a supercell of 48 atoms whose images lie 10.2 Å apart. There, at one mean-value k-point, away from Γ, VASP relaxed nine defect structures with PBEsol, and then, with r²SCAN, the best at each charge that the defect held. A relaxation stops, often at its first step in the second functional, once it is predicted to gain under 4 meV more in the first or 8 meV in the second, and that gain is counted. One that runs out of steps may have up to 50 meV left. The size correction (after Kumagai and Oba) uses a static permittivity of 12.0 to 12.1 by axis.", "Only the nearest neighbours are listed, so longer bonds may be left out.", "The remaining notes are on the crystal's structure and ground state.", "With spin–orbit coupling a gap in r²SCAN is usually too narrow, so it needn't be nearer the real one than the gap without."], "caution": "Some of these results are doubtful; see the notes after them.", "structure": {"cell": {"a": 5.475, "c": 10.974}, "sites": [["Be", "2a", 0, 0, 0], ["Be", "2c", 0, 0.5, 0.25], ["Sn", "2b", 0, 0, 0.5], ["Si", "2d", 0, 0.5, 0.75], ["As", "8g", 0.2164, 0.23, 0.1322]], "relaxed_in": "r²SCAN", "starting_structure": "a calculated one from the Open Quantum Materials Database"}, "values": {"host_band_gap_eV": 1.31, "stable_charges": [1, 0], "further_charges_may_be_stable": true, "transition_levels": [{"charges": "+1/0", "above_valence_band_eV": 0.96, "below_conduction_band_eV": 0.35}], "formation_energy_with_fermi_level_at_valence_band_top_eV": {"+1": 0.46, "0": 1.42}, "formation_energy_with_fermi_level_in_mid_gap_eV": 1.11, "growth_for_these_energies": {"favours_the_defect": "most", "chemical_potentials_from_elements_at_0_K_eV": {"P": -0.31, "Si": -0.47}, "in_equilibrium_with": ["the phases into which the crystal would decompose, in its place", "elemental As", "solid BeSiAs₂ from the Materials Project", "solid BeAs₂ (structure by analogy)", "solid BeSiP₂ from the Materials Project"]}, "unpaired_electrons": {"+1": 0, "0": 1}, "capture_of_a_carrier": {"charge_before": 0, "captures": "hole", "zero_phonon_line_eV": 0.97, "relaxation_energy_eV": 0.21, "mean_phonon_energy_meV": 30, "huang_rhys_factor": 6.9, "classical_barrier_to_nonradiative_capture_eV": 0.7, "emission_peak_if_radiative_eV": 0.76, "emission_width_at_300_K_eV": 0.26}}, "ground_state": {"method": "r²SCAN", "program": "our DFT code", "energy_above_hull_meV_per_atom": 14, "magnetic_order": "none"}, "notes_on_the_results": {"notes": ["Aligned by the mean electrostatic potential, HSE06's valence-band top lies 0.21 eV below r²SCAN's, and its conduction-band bottom 0.15 eV above r²SCAN's, whose gap is 0.95 eV with the supercell's settings. These values leave out spin–orbit coupling, which narrows the ground state's gap by 0.10 eV. Unless it is said below, a deep level stays put while those edges move, so its depth changes by that edge's shift.", "At a charge of +1, it has 4 As at 2.37 Å, where Si had 4 As at 2.38 Å. At a charge of 0, with one unpaired electron and 59% of the atoms' spin on two As and one P, it has 4 As at 2.41 to 2.45 Å, where Si had 4 As at 2.38 Å. At a charge of −1, it has 4 As at 2.43 to 2.51 Å, where Si had 4 As at 2.38 Å.", "These energies put the crystal 14 meV per atom above its competing phases of other formulas, which is within the functional's error, so it is taken as level with them, which narrows the chemical potentials' range or fixes them.", "At a charge of 0 the defect can capture a hole from the valence-band top, which frees 0.97 eV. The atoms then move, by 2.1 amu^½ Å in mass-weighted distance, and give 0.21 eV to phonons, so the emission peaks at 0.76 eV. Of that relaxation, 0.02 eV is the correction for the cell's size, mostly for the ions' polarisation beyond it. The motion and its forces are only those within the cell. By the forces that set off that motion, the phonons' mean energy is 30 meV, and so the Huang–Rhys factor is 6.9. That makes the band 0.18 eV wide at half its height in the cold, and 0.26 eV at 300 K. The two states' parabolas cross 0.70 eV up, which is the classical barrier to capture without light. Any error in HSE06's gap passes into these energies. Stiff modes rule the phonons' mean energy, so the Huang–Rhys factor is a lower bound. In our tests in GaN, this method's emission peaks were 0.15 to 0.9 eV too low.", "The energy at a charge of −1 turns on whether one of its orbitals shifts with a band edge from r²SCAN to HSE06, so neither that nor its levels are settled. Whether a charge more negative than 0 is stable isn't known, since that turns on an energy that this method can't give.", "These numbers aren't settled, and are only for information. With the Fermi level at the valence-band top, the formation energy came out at 2.72 eV at a charge of −1. Counted from the valence-band top, the runs put the level (0/−1) at 1.29 eV.", "The remaining notes are on the crystal's structure and ground state.", "At its size, the gap in r²SCAN is typically 20 to 40% too narrow, by our tests, and can be under half the real one."], "on_the_method": {"known_error": "Twenty donors' levels were 0.15 eV from measured ones on average, but the seven deeper than 0.1 eV were 0.4 off and the worst 1.4; formation energies were 0.5 eV off for Schottky and Frenkel pairs, nearly all in halides, and a like calculation of neutral oxygen vacancies was 0.8 eV off."}}, "run_times": {"this_property": ["Our DFT code, r²SCAN single point (8 atoms, 75 k-points): 7 s on 4 vCPUs (AMD EPYC).", "Our DFT code, HSE06 single point with band energies (8 atoms, 5×5×5 k-mesh, bands at 4 k-points): 92 s on 16 vCPUs (AMD EPYC).", "Our DFT code, r²SCAN single point with band energies (8 atoms, 128 k-points, bands at 4 k-points): 9 s on 4 vCPUs (AMD EPYC).", "Our DFT code, r²SCAN DFPT Γ-point phonons, permittivity and Born charges with their ground state (8 atoms, 128 k-points, 432-point k-mesh for the density and further k-points of its own for the field's response): 82 s on 16 vCPUs (AMD EPYC).", "pydefect, finite-size charge corrections, 11 runs: 2 to 3 s each on 4 vCPUs, summing to 27 s.", "Its runs, timed or not, include those on the perfect crystal, and any on an element, but not those behind its hull of competing phases."]}}